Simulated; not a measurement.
{"formula": "Ta7Fe3B8", "space_group": "P6/mmm", "property": "Bader charges", "method": {"name": "r²SCAN, with Bader's analysis of the density", "program": "our DFT code", "known_error": "In our tests on over 100 crystals, our DFT code's and VASP's mean charges of an element differed by 0.01 e in the median, and by about 0.3 e at most, in perchlorates, where our DFT code's match a calculation with all the electrons."}, "notes": ["Sites are numbered by element in the order of the structure's list, and are given only where an element's atoms differ by 0.05 e or more.", "A Bader charge is not an oxidation state: in a salt it's usually smaller, and in an alloy it also counts how the atoms share the space.", "Our own script averages the atoms' charges, and gives any maximum of the density on a bond between two like atoms of a non-metal or metalloid to those atoms.", "Electrons between the atoms, as in an electride, count as an atom's unless the density has a maximum there.", "The values leave out spin–orbit coupling.", "The remaining notes are on the crystal's structure and ground state.", "r²SCAN can give a metal moments that are too large, or that the real one lacks, and can choose the wrong order."], "caution": "The crystal's structure or ground state is in some doubt; see the notes after the results.", "structure": {"cell": {"a": 8.312, "c": 3.272}, "sites": [["Ta", "1a", 0, 0, 0], ["Ta", "6l", 0.2121, 0.4242, 0], ["Fe", "3g", 0.5, 0, 0.5], ["B", "2d", "1/3", "2/3", 0.5], ["B", "6k", 0.2185, 0, 0.5]], "relaxed_in": "r²SCAN", "starting_structure": "a calculated one from the Open Quantum Materials Database"}, "values": {"mean_charges_e": {"Ta": 1.38, "Fe": -0.1, "B": -1.17}, "charges_of_unlike_sites_e": {"Ta1": 1.6, "Ta2": 1.35, "B1": -1.54, "B2": -1.05}, "mean_basin_volumes_Å3": {"Ta": 12.1, "Fe": 11.4, "B": 9.6}}, "ground_state": {"method": "r²SCAN", "program": "our DFT code", "energy_above_hull_meV_per_atom": 0, "magnetic_order": "ferrimagnetic", "kind_of_order_is_decided_in_this_method": false}, "notes_on_the_results": {"notes": ["The remaining notes are on the crystal's structure and ground state.", "The magnetic order is undecided, since most of the net moment is that of Fe spins, alone or in chains or layers, on which the other spins' couplings largely cancel, and no order was obtained that differs only in that these alternate.", "A non-collinear magnetic order, of which none was calculated, is likely to be lower."]}, "run_times": {"this_property": ["Our DFT code, r²SCAN single point with Bader charges (18 atoms, 468 k-points, spin-polarised): 46 s on 16 vCPUs (AMD EPYC)."]}}